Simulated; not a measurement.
{"formula": "Li2SeO4", "space_group": "R-3", "property": "electric field gradients and quadrupole couplings", "method": {"name": "r²SCAN", "program": "dft", "known_error": "In our tests on 74 crystals, 83 quadrupole couplings of various elements lay typically 10% from the measured ones, and within 25% four times in five, though small ones can be far off."}, "notes": ["The gradients are for atoms at rest. Vzz is the tensor's principal value of largest size. A coupling is the size of eQVzz/h, for the isotope's tabulated quadrupole moment Q (Stone, IAEA, INDC(NDS)-0833, 2021). A site's number counts its element's sites in the structure's order.", "The remaining notes are on the crystal's structure and ground state.", "The gap in r²SCAN is typically 20 to 30% too narrow, by our tests."], "caution": "Some of these results are doubtful; see the notes after them.", "values": {"sites": {"Li1": {"Vzz_1e21_V_per_m2": -0.049, "asymmetry": 0.94, "Vzz_axis": "at 35° to its shortest bond (to O)", "isotope": "7Li", "quadrupole_coupling_size_MHz": 0.047, "highest_NQR_line_MHz": 0.027}, "Li2": {"Vzz_1e21_V_per_m2": -0.065, "asymmetry": 0.71, "Vzz_axis": "at 59° to its shortest bond (to O)", "isotope": "7Li", "quadrupole_coupling_size_MHz": 0.063, "highest_NQR_line_MHz": 0.034}, "Se": {"Vzz_1e21_V_per_m2": -1.2, "asymmetry": 0.46}, "O1": {"Vzz_1e21_V_per_m2": 17.6, "asymmetry": 0.08, "isotope": "17O", "quadrupole_coupling_size_MHz": 10.9, "highest_NQR_line_MHz": 3.27}, "O2": {"Vzz_1e21_V_per_m2": 17.4, "asymmetry": 0.09, "isotope": "17O", "quadrupole_coupling_size_MHz": 10.8, "highest_NQR_line_MHz": 3.23}, "O3": {"Vzz_1e21_V_per_m2": 17.5, "asymmetry": 0.11, "isotope": "17O", "quadrupole_coupling_size_MHz": 10.8, "highest_NQR_line_MHz": 3.24}, "O4": {"Vzz_1e21_V_per_m2": 17.0, "asymmetry": 0.11, "isotope": "17O", "quadrupole_coupling_size_MHz": 10.6, "highest_NQR_line_MHz": 3.16}}}, "structure": {"cell": {"a": 13.954, "c": 9.306}, "sites": [["Li", "18f", 0.0163, 0.2081, 0.0856], ["Li", "18f", 0.0196, 0.212, 0.4154], ["Se", "18f", 0.0147, 0.2126, 0.7503], ["O", "18f", 0.0039, 0.3244, 0.7486], ["O", "18f", 0.0786, 0.2086, 0.8967], ["O", "18f", 0.0812, 0.2094, 0.606], ["O", "18f", 0.1042, 0.215, 0.2501]], "relaxed_in": "r²SCAN", "starting_structure": "a measured one from the Crystallography Open Database"}, "ground_state": {"method": "r²SCAN", "program": "dft", "energy_above_hull_meV_per_atom": 0, "magnetic_order": "none"}, "notes_on_the_results": {"notes": ["Where the asymmetry is near 1, Vzz's sign and axis say little."]}, "run_times": {"this_property": ["r²SCAN single point with electric field gradients (42 atoms, 100 k-points): 14 s on 16 vCPUs (AMD EPYC)."]}}